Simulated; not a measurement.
{"formula": "HfTiZn", "space_group": "I4mm", "property": "electric field gradients and quadrupole couplings", "method": {"name": "r²SCAN", "program": "dft", "known_error": "In our tests on 74 crystals, 83 quadrupole couplings of various elements lay typically 10% from the measured ones, and within 25% four times in five, though small ones can be far off."}, "notes": ["The gradients are for atoms at rest. Vzz is the tensor's principal value of largest size. A coupling is the size of eQVzz/h, for the isotope's tabulated quadrupole moment Q (Stone, IAEA, INDC(NDS)-0833, 2021).", "Spin–orbit coupling is left out, which can move the gradients at and beside Hf. In our tests it moved some heavy elements' by next to nothing, and Bi's in Bi₂Se₃ by over half."], "caution": "Some of these results are doubtful; see the notes after them.", "structure": {"cell": {"a": 3.145, "c": 10.804}, "sites": [["Hf", "2a", 0, 0, 0], ["Ti", "2a", 0, 0, 0.3213], ["Zn", "2a", 0, 0, 0.6731]], "relaxed_in": "r²SCAN", "starting_structure": "a calculated one from the Open Quantum Materials Database"}, "values": {"sites": {"Hf": {"Vzz_1e21_V_per_m2": 3.05, "asymmetry": 0.0, "isotope": "177Hf", "quadrupole_coupling_size_MHz": 249, "highest_NQR_line_MHz": 53.3}, "Ti": {"Vzz_1e21_V_per_m2": 0.15, "asymmetry": 0.0, "isotope": "49Ti", "quadrupole_coupling_size_MHz": 0.915, "highest_NQR_line_MHz": 0.196}, "Zn": {"Vzz_1e21_V_per_m2": -1.49, "asymmetry": 0.0, "Vzz_axis": "along c", "isotope": "67Zn", "quadrupole_coupling_size_MHz": 4.39, "highest_NQR_line_MHz": 1.32}}}, "ground_state": {"method": "r²SCAN", "program": "dft", "energy_above_hull_meV_per_atom": 15, "magnetic_order": "none"}, "notes_on_the_results": {"notes": ["At Hf and Ti, a coarser mesh of k-points may change the gradient by up to a quarter, or by 0.04 × 10²¹ V/m² where it is small.", "The remaining notes are on the crystal's structure and ground state.", "Another structure of this formula, one from OQMD in space group P4/nmm, lies 6 meV per atom below the crystal."]}, "run_times": {"this_property": ["r²SCAN single point with electric field gradients (3 atoms, 19,773 k-points): 27 s on 16 vCPUs (AMD EPYC).", "r²SCAN single point with electric field gradients (3 atoms, 7,776 k-points): 37 s on 4 vCPUs (AMD EPYC).", "Together these used 9.7 vCPU-minutes."]}}